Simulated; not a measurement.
{"formula": "Fe2Rh4ZnGa", "space_group": "P4/mmm", "property": "magnetic ground state among collinear orders", "method": {"name": "r²SCAN", "program": "dft", "known_error": "On metals of V to Ni other than oxides and halides in our tests, it told rightly whether a magnet has a net moment or is an antiferromagnet in 82 of 96, made strong magnets' net moments 14% too large on average, and gave moments to 13 of 22 that have no magnetic order. Its competing phases and elements may have used any of our builds. Put on one zero, their energies agreed within 0.13 meV per atom in nine of ten, but about one magnetic run in fifty ended in another state."}, "notes": ["The moments are spins alone, and a site's is that within a sphere whose radius is about 0.4 of its atom's shortest bond.", "A label such as Fe1 counts that element's sites, in the structure's order.", "The polarisation is averaged over about 0.1 eV.", "Moments that are too large can reverse the polarisation's sign, as they do in iron.", "In our tests r²SCAN made most magnetic metals' net moments too large, a few by over half. A weak moment can be several times too large, and even a large one may not be real."], "caution": "Some of these results are doubtful; see the notes after them.", "values": {"magnetic_order": "ferromagnetic", "kind_of_order_is_decided_in_this_method": true, "net_moment_μB_per_formula_unit": 9.05, "magnetisation_T": 0.99, "site_moments_μB": {"Fe1": 3.41, "Fe2": 3.43, "Rh": 0.64}, "spin_polarisation_at_fermi_level_percent": 44, "list_of_orders": [{"order": "parallel spins", "energy_meV_per_magnetic_atom": 0}, {"order": "spins opposed in none of the Fe1–Fe1 pairs at 4.22 Å, none of the Fe2–Fe2 pairs at 4.22 Å and half of the Fe1–Fe2 pairs at 4.22 Å", "energy_meV_per_magnetic_atom": 190}, {"order": "spins opposed in half of the Fe1–Fe1 pairs at 4.22 Å, half of the Fe2–Fe2 pairs at 4.22 Å and 1/4 of the Fe1–Fe2 pairs at 4.22 Å", "energy_meV_per_magnetic_atom": 197}, {"order": "spins opposed in all of the Fe1–Fe1 pairs at 4.22 Å, none of the Fe2–Fe2 pairs at 4.22 Å and half of the Fe1–Fe2 pairs at 4.22 Å", "energy_meV_per_magnetic_atom": 232}]}, "structure": {"cell": {"a": 4.222, "c": 5.973}, "sites": [["Fe", "1a", 0, 0, 0], ["Fe", "1d", 0.5, 0.5, 0.5], ["Rh", "4i", 0, 0.5, 0.2485], ["Zn", "1b", 0, 0, 0.5], ["Ga", "1c", 0.5, 0.5, 0]], "relaxed_in": "r²SCAN", "starting_structure": "a calculated one from the Open Quantum Materials Database"}, "ground_state": {"method": "r²SCAN", "program": "dft", "energy_above_hull_meV_per_atom": 0}, "notes_on_the_results": {"notes": ["By their coarse meshes of k-points, the list's energies can be several meV off.", "This is the lowest state found from 12 collinear starts. The list's distances and energies, per Fe, are from rougher runs with fewer k-points, on the structure relaxed from parallel spins. With the two compared states relaxed and with the full k-points, the best other state of short period (spins opposed in all of the Fe1–Fe1 pairs at 4.22 Å, all of Fe2–Fe2 at 4.22 Å and half of Fe1–Fe2 at 4.22 Å) lies 255 meV per Fe higher. An order that turns over less often, as with two layers up and two down, or unevenly, as with one spin in four, lies closer to parallel spins, at +190 meV per Fe in the rougher runs, but isn't counted as the best other state. At least one more order whose period is longer than the shortest in its direction lies closer too, and isn't counted either. The list leaves out further states, from +220 up.", "It isn't a half-metal: the minority spin has a gap of 0.13 eV, but the Fermi level lies 0.28 eV below it."]}}